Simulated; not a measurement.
{"formula": "NiBi3", "space_group": "Pnma", "property": "relaxed structure and formation energy", "method": {"name": "r²SCAN+rVV10", "program": "dft", "known_error": "On crystals of molecules or chains in our tests, it missed measured formation enthalpies by 0.07 eV per atom and volumes by 3% on average. Its competing phases and elements may have used one too. Put on one zero, their energies agreed within 0.13 meV per atom in nine of ten, but about one magnetic run in fifty ended in another state."}, "notes": ["A learned potential took the relaxation's first steps, and DFT finished it. No distortion of lower symmetry was looked for, except any that an order of spins or orbitals brings, so the crystal may be unstable against one.", "The values with spin–orbit coupling rest on a further run, with no atom moved. All the others leave it out. In our tests on four compounds of Pb, formation energies lay 0.12 eV per atom below measured enthalpies on average without the coupling, and 0.03 below with it.", "The hull is built from a list of measured and predicted phases of these elements, in the same method. Most of those were relaxed by a learned potential and then loosely by DFT, which in a few left the potential's cell as it was.", "In our tests the cohesive energies of 22 transition metals missed by 0.4 eV per atom on average, and a compound carries its elements' errors in proportion.", "Without spin–orbit coupling, which lowers free atoms of Tl, Pb, Bi and Po, the cohesive energy is too high.", "The states at the Fermi level are averaged over about 0.1 eV.", "A label such as Bi1 counts that element's sites, in the structure's order.", "The formation energy is relative to ferromagnetic fcc Ni and rhombohedral Bi."], "values": {"formation_energy_eV_per_atom": 0.011, "energy_above_hull_meV_per_atom": 13, "cohesive_energy_eV_per_atom": 3.13, "band_gap_eV": 0.0, "states_at_fermi_level_per_eV_per_atom": 0.46, "unenhanced_sommerfeld_coefficient_mJ_per_K2_per_mol_of_atoms": 1.08, "density_g_per_cm3": 10.9, "volume_Å3_per_atom": 26.11, "magnetic_order": "none", "formation_energy_with_spin_orbit_eV_per_atom": 0.039, "band_gap_with_spin_orbit_eV": 0.0, "states_at_fermi_level_with_spin_orbit_per_eV_per_atom": 0.46, "dimensions_of_bonding": 1, "is_polar": false, "nearest_neighbours_Å": {"Ni–Ni": 2.64, "Ni–Bi": 2.69}, "neighbours": {"Ni": "2 Ni at 2.64 Å and 7 Bi at 2.69 to 2.74 Å", "Bi1": "3 Ni (2 at 2.71 and 1 at 2.74 Å) and 6 Bi at 3.36 to 3.54 Å", "Bi2": "1 Ni at 2.69 Å", "Bi3": "3 Ni at 2.73 Å and 5 Bi (2 at 3.36, 1 at 3.38 and 2 at 3.43 Å)"}, "lowest_mixture_of_other_formulas": [{"formula": "NiBi2", "space_group": "Pnnm", "share_of_atoms": 0.75, "formation_energy_eV_per_atom": -0.003, "structure_is_by_analogy": true}, {"formula": "Bi", "share_of_atoms": 0.25}], "energy_above_that_mixture_meV_per_atom": 13}, "measured": ["Measured: Sommerfeld coefficient 2.77 mJ/(K² mol of atoms) (from the low-temperature heat capacity, on a polycrystal).", "Measured: band gap 0 eV (orthorhombic, a metal, no gap).", "Measured: band gap 0 eV (a metal, no gap).", "Measured: density 10.9 g/cm³ (single crystal, X-ray density, X-ray diffraction).", "Measured: formation enthalpy -8.001 kJ/mol (298.15 K, solution calorimetry in liquid Bi)."], "structure": {"cell": {"a": 8.84, "b": 4.139, "c": 11.42}, "sites": [["Ni", "4c", 0.0901, 0.25, 0.0176], ["Bi", "4c", 0.3061, 0.25, 0.3873], ["Bi", "4c", 0.3828, 0.25, 0.083], ["Bi", "4c", 0.4044, 0.25, 0.6736]], "relaxed_in": "r²SCAN+rVV10", "before_relaxation": {"source": "a calculated one from the Materials Project", "space_group": "Pnma", "cell": {"a": 8.964, "b": 4.108, "c": 11.778}, "sites": [["Ni", "4c", 0.0865, 0.25, 0.0177], ["Bi", "4c", 0.3044, 0.25, 0.3904], ["Bi", "4c", 0.3729, 0.25, 0.0818], ["Bi", "4c", 0.4038, 0.25, 0.6705]]}}, "notes_on_the_results": {"notes": ["The strongest bonds, judged by their lengths, form chains, and the shortest contact between those is Bi–Bi at 3.49 Å.", "Another structure of this formula, one built by analogy with a form of NiSb₃, in space group Im-3, lies 2 meV per atom above the crystal, which counts as a tie, and its volume is about 4% larger.", "No lower state came from starting with parallel or opposed spins."]}, "run_times": {"relaxation_and_ground_state": ["r²SCAN+rVV10 single point, 3 runs (16 atoms): from 14 s (84 k-points, light settings) to 33 s (30 k-points, spin-polarised) on 4 vCPUs (AMD EPYC), summing to 65 s.", "r²SCAN+rVV10 single point, 9 runs (light settings): from 10 s (16 atoms, 84 k-points, spin-polarised) to 32 s (32 atoms, 54 k-points, spin-polarised) on 16 vCPUs, summing to 2.7 min.", "r²SCAN+rVV10 relaxation, 2 runs (16 atoms): 20 s (108 k-points, 9 steps) and 22 s (216 k-points, 4 steps) on 16 vCPUs (AMD EPYC).", "r²SCAN+rVV10 single point with band energies (16 atoms, 120 k-points, bands at 135 k-points): 32 s on 16 vCPUs (AMD EPYC).", "r²SCAN+rVV10 single point with density of states (16 atoms, 48 k-points, 384-point k-mesh for the density of states): 16 s on 16 vCPUs (AMD EPYC).", "r²SCAN+rVV10+SOC single point with density of states (16 atoms, 48 k-points, 384-point k-mesh for the density of states): 57 s on 16 vCPUs (AMD EPYC).", "Together these used 87 vCPU-minutes."]}}